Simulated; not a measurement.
{"reaction": "Te(iBu)Cl → TeCl + iBu", "what": "Loss of iBu from chloro(isobutyl)tellurium as a radical, in the gas", "ligands": {"iBu": "isobutyl"}, "about": "Each species is calculated as one uncharged molecule in vacuum, in its lowest form found, whatever its form in a real solid, liquid or vapour. Molecules are chosen to fill series, and some have never been made.", "series": ["Loss of iBu from M(iBu)Cl as a radical, in the gas", "Loss of X from TeClX as a radical, in the gas", "Loss of iBu from Te(iBu)Z as a radical, in the gas"], "method": {"program": "The DFT code, in Gaussian basis sets, with all electrons and scalar relativity (X2C).", "structures": "Shapes, conformers and spins were searched with the learned potential OrbMol-v2. The lowest few of each spin were then relaxed in PBE0-D3(BJ), which also gave the harmonic vibrations. That used x2c-TZVPPall on C and H, and the energies' basis on other atoms.", "energies": "Single points on those structures, each with a search for lower electronic states, in x2c-TZVPPall (quadruple zeta from K on) with added diffuse functions, and with no counterpoise correction. Open shells are unrestricted, and so is a singlet where that lowers it. Each species has the spin that is lowest in ωB97M-V, which is the main method. ωB97M(2) is a double hybrid.", "CCSD(T)": "On restricted Hartree–Fock orbitals, in x2c-TZVPPall, plus MP2's change on going to x2c-QZVPPall with added diffuse functions. Hf to Hg instead have cc-pwCVTZ-PP and cc-pwCVQZ-PP, with core potentials. The valence is correlated, with any shells just under it, and the rest is frozen. It isn't extrapolated to a complete basis.", "thermal_terms": "An ideal gas at 1 bar, of rigid rotors with PBE0-D3(BJ)'s unscaled harmonic vibrations. The entropy of modes under about 100 cm⁻¹ is damped by Grimme's formula. Only one conformer counts, so entropies and free energies of floppy molecules are rough. All the methods share these terms, and the spin–orbit shift.", "charges_and_bond_orders": "Intrinsic charges and spin populations come from the DFT code's own form of intrinsic atomic orbitals, and bond orders are Wiberg–Mayer indices in similar orbitals.", "spin_orbit_coupling": "Its shift is that of self-consistent two-component PBE0, in a triple-zeta basis with spin–orbit core potentials on heavy atoms. A light degenerate radical has its first-order lowering instead, and a free F, Cl or Br atom has its hydride's shift plus that lowering (an atom's from the DFT code's built-in PBE atom)."}, "check_against_measurements": "On 36 measured main-group bond enthalpies (nearly all to H, halogens or alkyls, and none of them to Ga or In), ωB97M-V is off by a mean of 10 kJ/mol (3.1%), and passes the marks that were set beforehand. Its changes between like molecules are 18% off, and 40 of the 40 clear ones have the right sign. The other methods' mean errors are PBE0-D3(BJ) 4.7% on 39, r²SCAN-D4 5.4% on 39, ωB97M(2) 3.3%, CCSD(T) 3.3% on 38. Cases that the two ωB97M functionals were probably fitted to don't count for those.", "check_of_the_search": "Of 139 random reactions that were searched again, with 2.5 times the effort and other random starts, 0 of 263 species and 2 of 32 saddles came out over 4 kJ/mol lower. The largest fall in a barrier was 41 kJ/mol (13%). The reaction enthalpies moved by a mean of 0.1 kJ/mol (0.04%). That leaves out 1 whose repeat hadn't ended.", "doubts": ["TeCl has a degenerate ground state, whose spin–orbit lowering (about 22 kJ/mol to first order) is treated only roughly, and may be missed in part or wholly. Every method shares that error."], "products_less_reactants": {"enthalpy_at_298_K_kJ_per_mol": {"ωB97M-V": 216.3, "PBE0-D3(BJ)": 215.7, "r²SCAN-D4": 198.4, "ωB97M(2)": 227.4, "CCSD(T)": 224.5}, "agreement": "The 5 values agree on its sign. They span 29 kJ/mol, or 13% of ωB97M-V's.", "its_parts_kJ_per_mol": {"ωB97M-V electronic energy": 253.3, "spin–orbit shift": -25.5, "PBE0-D3(BJ) zero-point energy": -14.1, "heating to 298 K": 2.5}, "PBE0-D3(BJ)_entropy_at_298_K_J_per_mol_K": 168, "ωB97M-V_Gibbs_energy_at_1_bar_kJ_per_mol": {"298 K": 166, "500 K": 130, "700 K": 94}, "D3(BJ)_dispersion's_part_of_PBE0's_value_kJ_per_mol": 13.9}, "the_broken_bond_in_PBE0-D3(BJ)": {"ligand": "iBu", "distances_Å": {"Te–C": 2.139}, "bond_order": 0.97, "relaxed_force_constant_N_per_m": 204, "ligand's_intrinsic_charge_e": -0.09, "ligand's_Bader_charge_e": -0.14, "electronic_energy_to_part_the_unrelaxed_fragments_kJ_per_mol": 279, "their_relaxation_afterwards_kJ_per_mol": {"the rest": -1, "the ligand": -27}}, "ceilings_on_the_rate": {"method": "A rough ceiling, as no path was searched: the equilibrium constant, times the rate at which the two products would rejoin if every collision of hard spheres 5 Å across did so, and at most kT/h. A barrier to rejoining, a change of spin or the need to line up makes the real rate lower, perhaps by powers of ten. It's the forward rate alone, in the high-pressure limit, so a small molecule at a reactor's pressure can be far slower, and a surface far faster. The rates aren't checked against measurements, and an error of 10 kJ/mol changes one 8-fold at 300 °C. The methods share their entropies, whose error can be tenfold too, and isn't in the spread.", "200 °C": {"log10_of_the_rate_per_s": {"ωB97M-V": -5.1, "PBE0-D3(BJ)": -5.1, "r²SCAN-D4": -3.2, "ωB97M(2)": -6.3, "CCSD(T)": -6.0}, "spread_across_methods_in_powers_of_ten": 3.2, "in_ωB97M-V": {"set_by": "the products' parting", "ΔH_kJ_per_mol": 216, "log10_of_the_prefactor_of_exp(−ΔH/RT)_per_s": 18.7}}, "300 °C": {"log10_of_the_rate_per_s": {"ωB97M-V": -0.9, "PBE0-D3(BJ)": -0.9, "r²SCAN-D4": 0.7, "ωB97M(2)": -1.9, "CCSD(T)": -1.7}, "spread_across_methods_in_powers_of_ten": 2.6, "in_ωB97M-V": {"set_by": "the products' parting", "ΔH_kJ_per_mol": 216, "log10_of_the_prefactor_of_exp(−ΔH/RT)_per_s": 18.7}}, "400 °C": {"log10_of_the_rate_per_s": {"ωB97M-V": 2.0, "PBE0-D3(BJ)": 2.1, "r²SCAN-D4": 3.4, "ωB97M(2)": 1.2, "CCSD(T)": 1.4}, "spread_across_methods_in_powers_of_ten": 2.2, "in_ωB97M-V": {"set_by": "the products' parting", "ΔH_kJ_per_mol": 215, "log10_of_the_prefactor_of_exp(−ΔH/RT)_per_s": 18.7}}}, "species": [{"species": "Te(iBu)Cl", "name": "chloro(isobutyl)tellurium", "formula": "C4H9ClTe", "spin": "singlet", "starts_relaxed": {"by the learned potential": 32, "by DFT, until clearly higher": 3}, "in_PBE0-D3(BJ)": {"bonds_to_the_centre": [{"ligand": "iBu", "count": 1, "distances_Å": {"Te–C": 2.139}, "bond_order": 0.97, "relaxed_force_constant_N_per_m": 204, "ligand's_intrinsic_charge_e": -0.09}, {"ligand": "Cl", "count": 1, "distances_Å": {"Te–Cl": 2.341}, "bond_order": 0.87, "relaxed_force_constant_N_per_m": 228, "ligand's_intrinsic_charge_e": -0.34}], "angles_degrees": {"C–Te–Cl": [94]}, "centre's_charge_e": {"intrinsic": 0.43, "Bader": 0.63}, "dipole_moment_D": 2.53, "highest_filled_level_eV": -6.13, "orbital_gap_eV": 3.98, "zero_point_energy_kJ_per_mol": 322.6, "entropy_at_298_K_J_per_mol_K": 398, "strongest_harmonic_infrared_bands_[cm⁻¹,km/mol]": [[373, 24], [1194, 18], [3038, 46], [3113, 41], [3126, 52]], "atoms_Å": "Te 0.000 0.000 0.000; C 1.560 -2.306 2.240; C 2.363 -1.145 1.679; C 3.857 -1.443 1.722; C 1.963 -0.811 0.250; H 0.489 -2.099 2.216; H 1.744 -3.216 1.661; H 1.840 -2.509 3.275; H 2.177 -0.259 2.295; H 4.098 -2.313 1.105; H 4.444 -0.598 1.356; H 4.179 -1.661 2.743; H 2.633 -0.079 -0.202; H 1.965 -1.702 -0.387; Cl 0.505 2.023 1.065"}}, {"species": "TeCl", "name": "tellurium monochloride", "formula": "ClTe", "spin": "doublet", "⟨S²⟩_in_ωB97M-V": 0.753, "starts_relaxed": {"by the learned potential": 8, "by DFT, until clearly higher": 1}, "in_PBE0-D3(BJ)": {"bonds_to_the_centre": [{"ligand": "Cl", "count": 1, "distances_Å": {"Te–Cl": 2.31}, "bond_order": 1.04, "relaxed_force_constant_N_per_m": 254, "ligand's_intrinsic_charge_e": -0.27}], "centre's_charge_e": {"intrinsic": 0.27, "Bader": 0.44}, "centre's_intrinsic_spin_population": 0.92, "dipole_moment_D": 1.35, "highest_filled_level_eV": -6.43, "orbital_gap_eV": 2.1, "zero_point_energy_kJ_per_mol": 2.4, "entropy_at_298_K_J_per_mol_K": 253, "strongest_harmonic_infrared_bands_[cm⁻¹,km/mol]": [[394, 27]], "atoms_Å": "Te 0.000 0.000 0.000; Cl -0.025 -2.109 0.943"}}, {"species": "iBu", "name": "isobutyl radical", "formula": "C4H9", "smiles": "[CH2]C(C)C", "spin": "doublet", "⟨S²⟩_in_ωB97M-V": 0.753}], "run_times": ["search over shapes, conformers and spins, with the learned potential OrbMol-v2, 3 runs (2 to 15 atoms): 8 to 74 s each on 4 vCPUs (AMD EPYC).", "PBE0-D3(BJ) relaxations and vibrations, in the DFT code (15 atoms): 216 s on 8 vCPUs (AMD EPYC).", "single points in four functionals, with PBE0's charges and bond orders, in the DFT code (15 atoms): 199 s on 8 vCPUs (AMD EPYC).", "PBE0-D3(BJ) relaxations and vibrations, in the DFT code, 2 runs (2 to 13 atoms): 43 to 47 s each on 4 vCPUs (AMD EPYC).", "single points in four functionals, with PBE0's charges and bond orders, in the DFT code, 2 runs (2 to 13 atoms): 35 to 40 s each on 4 vCPUs (AMD EPYC).", "PBE0 single points without and with spin–orbit coupling, in the DFT code, 3 runs (2 to 15 atoms): 13 to 27 s each on 4 vCPUs (AMD EPYC).", "CCSD(T) in a triple-zeta basis, and MP2 in a quadruple-zeta one, in the DFT code (15 atoms): 143 s on 16 vCPUs (AMD EPYC).", "CCSD(T) in a triple-zeta basis, and MP2 in a quadruple-zeta one, in the DFT code (2 atoms): 16 s on 4 vCPUs (AMD EPYC).", "CCSD(T) in a triple-zeta basis, and MP2 in a quadruple-zeta one, in the DFT code (13 atoms): 80 s on 8 vCPUs (AMD EPYC).", "PBE0-D3(BJ) single points of the two unrelaxed fragments, in the DFT code (2 atoms): 11 s on 4 vCPUs (AMD EPYC)."]}